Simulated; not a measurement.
{"formula": "Cs3Ag2PbF9", "space_group": "P-3m1", "property": "magnetic ground state among collinear orders", "method": {"name": "r²SCAN", "program": "dft", "known_error": "On oxides and halides that come out as metals without a U in our tests, it told rightly whether a magnet has a net moment or is an antiferromagnet in 25 of 44, and gave moments to 32 of 38 that have no magnetic order. Its competing phases and elements may have used any of our builds. Put on one zero, their energies agreed within 0.13 meV per atom in nine of ten, but about one magnetic run in fifty ended in another state."}, "notes": ["The moments are spins alone, and a site's is that within a sphere whose radius is about 0.4 of its atom's shortest bond.", "A label such as F1 counts that element's sites, in the structure's order.", "The values with spin–orbit coupling rest on a further run, with no atom moved and the spins started along c. All the others leave it out.", "Without a U, r²SCAN can turn an insulating oxide or halide with moments into a metal.", "r²SCAN can give a metal moments that are too large, or that the real one lacks, and can choose the wrong order."], "caution": "Some of these results are doubtful; see the notes after them.", "structure": {"cell": {"a": 6.411, "c": 7.92}, "sites": [["Cs", "1a", 0, 0, 0], ["Cs", "2d", "1/3", "2/3", 0.3144], ["Ag", "2d", "1/3", "2/3", 0.839], ["Pb", "1b", 0, 0, 0.5], ["F", "3e", 0.5, 0, 0], ["F", "6i", 0.1681, 0.8319, 0.6675]], "relaxed_in": "r²SCAN", "starting_structure": "a calculated one from the Alexandria database"}, "values": {"magnetic_order": "antiferromagnetic", "kind_of_order_is_decided_in_this_method": true, "net_moment_μB_per_formula_unit": 0.0, "site_moments_μB": {"Ag": [0.3, -0.3], "F1": [0.08, -0.08]}, "with_spin_orbit": {"sizes_of_spin_moments_μB": {"Ag": 0.28}}, "without_it_on_the_same_k_points": {"sizes_of_spin_moments_μB": {"Ag": 0.29}}, "list_of_orders": [{"order": "the ground state's order (spins opposed in none of the Ag–Ag pairs at 4.49 Å and all at 6.52 Å)", "energy_meV_per_magnetic_atom": -5.9}, {"order": "parallel spins", "energy_meV_per_magnetic_atom": 0}, {"order": "spins opposed in 1/3 of the Ag–Ag pairs at 4.49 Å and 1/3 at 6.52 Å", "energy_meV_per_magnetic_atom": 5.7}, {"order": "spins opposed in 1/3 of the Ag–Ag pairs at 4.49 Å and 2/3 at 6.52 Å", "energy_meV_per_magnetic_atom": 10.9}]}, "ground_state": {"method": "r²SCAN", "program": "dft", "energy_above_hull_meV_per_atom": 16}, "notes_on_the_results": {"notes": ["By their coarse meshes of k-points, the list's energies can be several meV off.", "Spins are parallel out to 6.41 Å, and opposed in all of the Ag–Ag pairs at 6.52 Å and in none at 7.83 Å. The spins form (001) layers 2.5 to 5.4 Å apart, two up and two down. The pairs that F bridges at over 140° are Ag–F–Ag at 4.49 Å (180°), all parallel.", "This is the lowest state found from 13 collinear starts. The list's distances and energies, per Ag, are from rougher runs with fewer k-points, on the structure relaxed from parallel spins. With the full k-points, and relaxed only where that promised a gain, this state lies 7.4 meV per Ag below parallel spins. Relaxing this order promised next to no gain, so its structure is the one to which the parallel start relaxed. The list leaves out the state without moments, which lies at +17.9."]}}